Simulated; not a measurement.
{"formula": "Sr2N", "space_group": "R-3m", "property": "phonon spectrum", "method": {"name": "harmonic phonons by finite displacements in r²SCAN+rVV10", "program": "The DFT code for the forces and phonopy 4.13 for the interpolation, with our own scripts for the force constants and sums", "known_error": "In our tests on crystals that r²SCAN makes metals without moments, the entropy at 298 K was typically 2% from the measured one and at worst 13% too low (13 crystals), the highest optical frequency at Γ, without any longitudinal shift, typically 4% and at worst 14% (14), and the zone's boundary wasn't tested."}, "notes": ["The force constants are from frozen waves at 8 distinct wavevectors, on a superlattice that is at least 15 Å across. The softest waves were calculated again with more k-points.", "The electrons are smeared by 0.15 eV, which weakens any anomaly that comes from the Fermi surface.", "The sums over the modes are given whether or not the crystal survives to each temperature, and leave out anharmonicity, thermal expansion and the electrons' part.", "The k-points can move a metal's low modes far: in our tests a denser mesh raised one by half in one metal, and made a large imaginary one real in another.", "An instability that the Fermi surface causes between the calculated wavevectors could be missed, as could a weak one to a uniform strain.", "The Debye temperature is that of a Debye spectrum with the same mean frequency, and can lie far from the usual one, which rests on the sound waves.", "The dispersion's lines are in the reciprocal axes of the conventional cell, and run from Γ up to the wave that doubles the primitive cell. A point with * is interpolated, which is least sure for the lowest branches, and can make a real mode imaginary.", "Wavevectors q are in the reciprocal axes of the conventional cell."], "caution": "Some of these results are doubtful; see the notes after them.", "values": {"has_imaginary_modes": null, "highest_frequency_cm-1": 419, "optical_frequencies_at_gamma_cm-1": [103, 103, 192, 265, 265, 374], "frequencies_at_zone_boundary_cm-1": {"q = (0, 0, 3/2)": [12, 12, 53, 102, 102, 182, 265, 265, 360], "q = (0, 1/2, 1)": [95, 108, 109, 110, 168, 181, 258, 267, 416], "q = (1/2, 0, 1/2)": [97, 104, 107, 115, 164, 183, 260, 267, 418]}, "dispersion_cm-1": {"(ζ, 0, 0)": {"ζ = 0": [0, 0, 0, 103, 103, 192, 265, 265, 374], "ζ = 3/8*": [80, 85, 110, 120, 162, 173, 266, 284, 412], "ζ = 3/4": [60, 65, 103, 107, 140, 168, 266, 319, 390], "ζ = 9/8*": [35, 45, 59, 105, 115, 178, 267, 313, 353], "ζ = 3/2": [95, 108, 109, 110, 168, 181, 258, 267, 416]}, "(ζ, ζ, 0)": {"ζ = 0": [0, 0, 0, 103, 103, 192, 265, 265, 374], "ζ = 1/6*": [57, 78, 104, 119, 146, 168, 271, 323, 387], "ζ = 1/4": [92, 108, 110, 142, 158, 167, 261, 318, 390], "ζ = 1/3*": [108, 110, 118, 155, 159, 159, 247, 357, 359], "ζ = 1/2": [95, 108, 109, 110, 168, 181, 258, 267, 416]}, "(0, 0, ζ)": {"ζ = 0": [0, 0, 0, 103, 103, 192, 265, 265, 374], "ζ = 3/8*": [5, 5, 20, 103, 103, 191, 265, 265, 372], "ζ = 3/4*": [9, 9, 37, 103, 103, 187, 265, 265, 367], "ζ = 9/8*": [11, 11, 49, 103, 103, 184, 265, 265, 362], "ζ = 3/2": [12, 12, 53, 102, 102, 182, 265, 265, 360]}}, "density_of_states": {"bin_width_cm-1": 25, "percent_of_modes": [1, 3, 6, 10, 23, 6, 16, 3, 0, 0, 12, 3, 5, 3, 2, 4, 5]}, "mean_frequency_cm-1": 185, "mean_frequency_by_element_cm-1": {"Sr": 122, "N": 312}, "debye_temperature_of_the_mean_frequency_K": 355, "widest_gap_cm-1": 55, "branch_groups": [{"branches": 6, "range_cm-1": [0, 192], "kinetic_energy_percent": {"Sr": 98}}, {"branches": 3, "range_cm-1": [247, 419], "kinetic_energy_percent": {"N": 96}}], "zero_point_energy_meV_per_atom": 34.4, "vibrational_free_energy_meV_per_atom": {"50 K": 34, "100 K": 30, "200 K": 11, "298 K": -19, "600 K": -151, "1000 K": -386}, "vibrational_entropy_J_per_K_mol_atoms": {"50 K": 3.9, "100 K": 11.6, "200 K": 24.3, "298 K": 33.1, "600 K": 49.8, "1000 K": 62.4}, "isochoric_heat_capacity_J_per_K_mol_atoms": {"50 K": 7.5, "100 K": 15.0, "200 K": 21.0, "298 K": 23.0, "600 K": 24.4, "1000 K": 24.7}, "isochoric_specific_heat_at_298_K_J_per_g_K": 0.364, "mean_on_site_force_constant_N_per_m": {"Sr": 88, "N": 84}, "rms_displacement_along_one_axis_at_298_K_Å": null, "rms_displacement_along_one_axis_at_0_K_Å": null, "rms_displacement_by_axis_at_298_K_Å": null}, "structure": {"cell": {"a": 3.818, "c": 20.894}, "sites": [["Sr", "6c", 0, 0, 0.2681], ["N", "3a", 0, 0, 0]], "relaxed_in": "r²SCAN+rVV10", "starting_structure": "a calculated one from the Materials Project"}, "ground_state": {"method": "r²SCAN+rVV10", "program": "dft", "energy_above_hull_meV_per_atom": 0, "magnetic_order": "none"}, "notes_on_the_results": {"notes": ["The zone's boundary is listed only where a wave doubles the cell. The softest mode there has 93% of its kinetic energy on Sr, and moves the atoms mostly perpendicular to c.", "A mode at Γ or on the zone's boundary is too soft, beside the calculation's noise, to be sure of its frequency or that it's real, so the displacements are unsettled and may be far off, and the sums at 50 to 200 K are less sure than the rest."]}, "run_times": {"this_property": ["r²SCAN+rVV10 single point (3 atoms, 2,048 k-points): 15 s on 4 vCPUs (AMD EPYC).", "r²SCAN+rVV10 single point, 29 runs: from 9 s (3 atoms, 5,184 k-points) to 68 s (6 atoms, 2,592 k-points) on 16 vCPUs (AMD EPYC), summing to 18 min.", "phonopy, phonon spectrum and thermal properties from given force constants (3 atoms): 1 s on 4 vCPUs (AMD EPYC).", "phonopy, phonon density of states from given force constants (3 atoms): 1 s on 4 vCPUs (AMD EPYC).", "phonopy, phonon dispersion from given force constants (3 atoms): 2 s on 4 vCPUs (AMD EPYC).", "Together these used 4.9 vCPU-hours."]}}